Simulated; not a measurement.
{"formula": "LaSn3", "space_group": "Pm-3m", "property": "electron–phonon coupling and superconductivity", "method": {"name": "Harmonic phonons and their coupling to the electrons by linear response in PBEsol, with spin–orbit coupling, and then the isotropic Eliashberg equations, with an assumed μ* of 0.13, the conventional value (arXiv:cond-mat/9604124), which we take at the phonons' root mean square energy", "program": "dft", "known_error": "In our tests on 11 heavy superconductors it gave 0.4 to 3.4 times the measured transition temperatures, and typically 0.8 times."}, "notes": ["The mesh of phonons stands for a supercell 14 Å wide. The electrons' smearing of 0.4 eV, with which the phonons were calculated, can hide a weak charge-density wave. For the sums over the Fermi surface, the phonons and their coupling were interpolated onto a much denser mesh.", "Our own script gets the gap at 0 K, which is Δ and not 2Δ, from the isotropic transition by Mitrović's fit, the coherence length from that gap, and the penetration depth from λ and the plasma energy, as means over directions for a crystal without defects.", "It's in PBEsol since the DFT code's linear response in r²SCAN doesn't take spin–orbit coupling.", "The remaining notes are on the crystal's structure and ground state.", "r²SCAN puts grey tin, the reference for Sn, about 0.1 eV per atom too far below white tin, the metal (against the real difference in Mehl et al., arXiv:2010.07168). So a metal's formation energy can be about 0.1 eV too high for each Sn atom, as our fit to measured intermetallics also finds, with a wide scatter. That changes its energy above the hull only where elemental Sn is a competing phase."], "caution": "Some of these results are doubtful; see the notes after them.", "values": {"electron_phonon_coupling_lambda": 0.78, "lambda_by_the_element_that_moves": {"La": 0.18, "Sn": 0.6}, "three_lowest_branches_share_of_lambda_percent": 36, "most_strongly_coupled_share_of_the_zone_that_gives_half_of_lambda_percent": 46, "superconducting_temperature_K": 3.5, "superconducting_temperature_at_other_mu_star_K": {"0.10": 4.6, "0.16": 2.6}, "superconducting_temperature_anisotropic_K": 3.8, "superconducting_temperature_by_mcmillans_formula_K": 3.7, "superconducting_temperature_by_allen_and_dynes_formula_K": 3.9, "superconducting_gap_meV": 0.56, "gap_spread_percent": 24, "london_penetration_depth_nm": 40, "coherence_length_nm": 170, "sommerfeld_coefficient_with_phonon_enhancement_mJ_per_K2_per_mol_of_formula_units": 11, "states_of_both_spins_at_fermi_level_per_eV_per_atom": 0.66, "plasma_energy_eV": 6.6, "root_mean_square_fermi_speed_1e6_m_per_s": 0.82, "coupling_weighted_logarithmic_mean_phonon_energy_meV": 9.1, "coupling_weighted_root_mean_square_phonon_energy_meV": 10, "lambda_times_mean_square_phonon_energy_meV2": 85, "phonon_energy_below_which_half_of_lambda_lies_meV": 8.9, "highest_phonon_energy_meV": 18}, "measured": ["The measured electron–phonon coupling is 0.8 (quoted by Bittar et al., arXiv:1107.2587, 2011).", "The measured superconducting critical temperature is about 6.4 K (quoted by Bittar et al., arXiv:1107.2587, 2011).", "The measured Sommerfeld coefficient is 11.7 mJ/K² per mole of formula units (quoted by Bittar et al., arXiv:1107.2587, 2011).", "The coupling isn't measured directly. It is fitted to a tunnelling spectrum, or worked out from the critical temperature with an assumed Coulomb repulsion.", "A measured coefficient includes the enhancement of the electrons' mass by phonons and by spin fluctuations.", "Measured: Sommerfeld coefficient 2.92 mJ/(K² mol of atoms).", "Measured: Sommerfeld coefficient 2.75 mJ/(K²·mol of atoms) (AuCu3 type).", "Measured: electron–phonon coupling constant 0.8 (by McMillan's formula, experimental value quoted from Toxen et al.).", "Measured: superconducting temperature 6.55 K (AuCu3 type).", "Measured: superconducting temperature 6 K (approximate value)."], "structure": {"cell": {"a": 4.801}, "sites": [["La", "1a", 0, 0, 0], ["Sn", "3c", 0, 0.5, 0.5]], "relaxed_in": "r²SCAN", "starting_structure": "a measured one from the Crystallography Open Database"}, "ground_state": {"method": "r²SCAN", "program": "dft", "energy_above_hull_meV_per_atom": 3, "magnetic_order": "none"}, "notes_on_the_results": {"notes": ["The values aren't for the structure given, but for the one to which it relaxes again in PBEsol without spin–orbit coupling, where its volume is 4.1% smaller.", "The anisotropic transition temperature is from equations that let the gap vary over the Fermi surface, and follow the density of states away from the Fermi level. At a quarter of that temperature, the middle 90% of the states at the Fermi level have gaps of 0.52 to 0.66 meV, a spread of 24% of their mean.", "With an eighth of the points on the mesh for the Fermi surface, λ comes out 2% higher, and the transition 0.2 K higher. The full mesh's density of states is within 3% of the converged one. The phonons' own mesh wasn't refined. The phonons were calculated directly at none of the wavevectors that would double the primitive cell, so an instability there could be missed."]}, "run_times": {"this_property": ["PBEsol single point (4 atoms, 5×5×5 k-mesh): 5 s on 4 vCPUs (AMD EPYC).", "PBEsol relaxation, 2 runs (4 atoms, 4 steps): 8 s (500 k-points) and 11 s (2,048 k-points) on 4 vCPUs (AMD EPYC).", "PBEsol+SOC DFPT electron–phonon coupling with its ground state, Boltzmann resistivity and Eliashberg equations (4 atoms, 9×9×9 k-mesh, 3×3×3 q-mesh, 22×22×22 fine k- and q-mesh): 24 min on 60 vCPUs (Intel Xeon).", "Together these used 24 vCPU-hours."]}}